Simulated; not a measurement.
{"formula": "BaTiO3", "space_group": "P6_3/mmc", "property": "surface energy and band edges", "of": {"face": "(1 0 -1 1)", "terminations": ["O, with Ba at 0.09 Å beneath it as cut", "Ba2O3, with 2 O at 0.10 Å beneath it as cut"]}, "method": {"name": "r²SCAN on a slab", "program": "dft"}, "notes": ["The cut breaks 25.9 Ba–O (2.81 to 2.99 Å) and 5.9 Ti–O (1.95 to 1.99 Å) bonds per nm², for the two new faces together.", "The slab's two sides differ, so its energy and stress are their means, and any pair of numbers is in the order of the terminations.", "The slab is bare and stoichiometric. A learned potential (PET-OMat) chose its cut.", "The remaining notes are on the crystal's structure and ground state.", "The crystal lies 8 meV per atom above another structure of this formula, a measured one (COD 9016624) in space group R3m.", "A real form can lie above another if it is made at high pressure or temperature. DFT can also misrank two forms, as r²SCAN puts rutile above anatase, and hcp Co above bcc.", "The gap in r²SCAN is typically 20 to 30% too narrow, by our tests."], "caution": "Some of these results are doubtful; see the notes after them.", "structure": {"cell": {"a": 5.727, "c": 13.954}, "sites": [["Ba", "2b", 0, 0, 0.25], ["Ba", "4f", "1/3", "2/3", 0.097], ["Ti", "2a", 0, 0, 0], ["Ti", "4f", "1/3", "2/3", 0.6537], ["O", "6h", 0.5179, 0.0358, 0.25], ["O", "12k", 0.1652, 0.3304, 0.5806]], "relaxed_in": "r²SCAN", "starting_structure": "a measured one from the Crystallography Open Database", "slab": {"atoms": 150, "thickness_A": 23.4, "surface_cell": {"a": 5.73, "b": 15.08, "gamma": 79.1}}}, "values": {"mean_surface_energy_J_per_m2": null, "ionisation_energy_eV": null, "electron_affinity_eV": null}, "ground_state": {"method": "r²SCAN", "program": "dft", "energy_above_hull_meV_per_atom": 8, "magnetic_order": "none"}, "notes_on_the_results": {"notes": ["As cut, the slab has an electric field inside, from a polar cut or from charge that passes between its sides, and it wasn't relaxed. Another termination of this face needn't have one. Such a field tilts a slab's levels, and makes its energy depend on its thickness. So its figures are unreliable, and none is given as a value."], "on_the_method": {"known_error": "None applies, since it gives no value."}}, "run_times": {"this_property": ["The learned potential PET-OMat, first guess at the structure, which DFT may not use (30 atoms): 10 s on 4 vCPUs (Intel Xeon).", "The learned potential PET-OMat, screening and relaxations of candidate slabs, 7 runs: from 14 s (at most 128 atoms) to 6.7 min (at most 200 atoms, 5 faces) on 16 vCPUs, summing to 23 min.", "r²SCAN single point, 25 runs: from 16 s (90 atoms, 3 k-points, cell with vacuum) to 15 min (150 atoms, 40 k-points, cell with vacuum) on 16 vCPUs (AMD EPYC), summing to 92 min.", "r²SCAN single point, 4 runs (30 atoms): from 17 s (40 k-points) to 35 s (48 k-points) on 4 vCPUs (AMD EPYC), summing to 1.8 min.", "r²SCAN single point, 2 runs (270 atoms, 18 k-points, cell with vacuum): 17 to 21 min each on 32 vCPUs (Intel Xeon).", "r²SCAN relaxation in a fixed cell, 8 runs (cell with vacuum): from 28 s (90 atoms, 6 k-points, 6 steps) to 3.0 min (150 atoms, 6 k-points, 10 steps) on 16 vCPUs (AMD EPYC), summing to 12 min.", "r²SCAN single point with band energies, 4 runs (150 atoms, 8 k-points, bands at 18 k-points, cell with vacuum): 2.7 to 5.3 min each on 16 vCPUs (AMD EPYC), summing to 16 min.", "r²SCAN single point with band energies (30 atoms, 32 k-points, bands at 1 k-point): 17 s on 4 vCPUs (AMD EPYC).", "HSE06 single point (30 atoms, 32 k-points): 21 s on 16 vCPUs (AMD EPYC).", "HSE06 single point, 4 runs (90 atoms, 3 k-points, cell with vacuum): 2.0 to 3.2 min each on 16 vCPUs (AMD EPYC), summing to 9.8 min.", "Together these used 61 vCPU-hours.", "These runs were for 9 cuts of its faces together."]}}